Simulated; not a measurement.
{"formula": "UO2(H2PO2)2·H2O", "space_group": "P2_1/c", "property": "refractive index and optical absorption", "method": {"name": "r²SCAN+rVV10 by independent particles, moved to HSE06's gap, without excitons, local fields, phonons or spin–orbit coupling", "program": "dft", "known_error": "In our tests on 54 crystals with direct gaps over 1.2 eV, it missed the refractive index measured below the gap by 3% on average, while Abbe numbers were about a quarter too high, and absorption near the edge was often only half the measured."}, "notes": ["The onsets share the error of HSE06's gap.", "The remaining notes are on the crystal's structure and ground state.", "Where empty 5f levels set the gap, that in r²SCAN+rVV10 can be far narrower than a hybrid functional's, and we haven't tested it against measurement.", "With spin–orbit coupling a gap in r²SCAN+rVV10 is usually too narrow, so it needn't be nearer the real one than the gap without."], "caution": "Some of these results are doubtful; see the notes after them.", "structure": {"cell": {"a": 7.597, "b": 9.193, "c": 12.92, "beta": 123.81}, "sites": [["U", "4e", 0.2234, 0.2269, 0.4344], ["H", "4e", 0.1368, -0.0053, 0.2344], ["H", "4e", 0.1966, 0.7341, 0.909], ["H", "4e", 0.1753, 0.1438, 0.1881], ["H", "4e", 0.2675, 0.6431, 0.0881], ["H", "4e", 0.2942, 0.5885, 0.31], ["H", "4e", 0.4826, 0.01, 0.7419], ["P", "4e", 0.1091, 0.6507, 0.96], ["P", "4e", 0.4626, 0.0072, 0.8436], ["O", "4e", 0.0195, 0.6869, 0.6842], ["O", "4e", 0.0587, 0.0015, 0.4044], ["O", "4e", 0.0826, 0.2321, 0.5603], ["O", "4e", 0.2042, 0.0899, 0.2615], ["O", "4e", 0.3345, 0.0539, 0.0436], ["O", "4e", 0.4076, 0.1596, 0.8613], ["O", "4e", 0.4631, 0.1446, 0.5554]], "relaxed_in": "r²SCAN+rVV10", "starting_structure": "a calculated one from the Materials Project"}, "values": {"refractive_index_at_long_wavelengths": 1.69, "electronic_permittivity": 2.84, "refractive_index_at_589_nm": 1.71, "refractive_index_at_589_nm_by_polarisation": {"at 16° from c": 1.65, "along b": 1.72, "at 50° from a": 1.75}, "birefringence_at_long_wavelengths": 0.098, "birefringence_at_589_nm": 0.096, "abbe_number": 39, "onset_of_direct_absorption_at_1_per_μm_eV": 4.64, "onset_above_band_gap_eV": 0.14, "onset_of_direct_absorption_at_10_per_μm_eV": 4.86, "direct_absorption_at_589_nm_per_μm": 0, "efficiency_of_an_ideal_solar_cell_0.5_μm_thick_by_direct_absorption_percent": 0.0}, "ground_state": {"method": "r²SCAN+rVV10", "program": "dft", "energy_above_hull_meV_per_atom": 123, "magnetic_order": "none"}, "notes_on_the_results": {"notes": ["Every transition is moved up by 1.67 eV, which makes the least direct gap 4.52 eV, as in HSE06. That is also its band gap, to within 0.02 eV.", "The transition across r²SCAN+rVV10's least direct gap, at Γ, is forbidden or nearly so: its Kane energy 2|p|²/m is under 0.01 eV. No transition at that point up to 3.0 eV higher has a mean Kane energy of 1 eV.", "Some polarisation reaches 1 per μm at 4.62 eV, and at 4.73 eV all of them do, a spread of 0.11 eV. The first polarisation lies at 6° from c and the last at 60° from c, 66° apart.", "Up to 12 eV, the mean ε₂, smoothed by 0.1 eV, has peaks of 1.4 at 5.5 eV, 0.85 at 7.6 eV and 3.6 at 9.3 eV.", "Local fields would lower the index and the absorption most for light polarised perpendicular to its chains. With an empty 5f shell, the real absorption can begin far under HSE06's gap. UO₃'s begins about 1 eV under it (Wei et al., Chem. Sci. 16, 6744, 2025), and uranyl salts absorb from 2.5 eV (Skrodzki et al., Sci. Rep. 8, 11629, 2018), though our HSE06 gives UO₂F₂ a gap of 5.0 eV. If p, d or f levels of uranium form a band edge, spin–orbit coupling mixes them, which can brighten a weak or forbidden transition, though not one that parity forbids, and can shrink the spread between polarisations. r²SCAN+rVV10 misplaces the f levels of uranium, so the transitions from or to them are unreliable.", "Spin–orbit coupling, which is left out, narrows the least direct gap by 0.24 eV, and may move the onsets by as much.", "A uranyl group also absorbs light from about 2.5 eV (Skrodzki et al., 2018, Sci. Rep. 8, 11629), by an excitation within the group, which a band gap leaves out.", "The remaining notes are on the crystal's structure and ground state.", "The ground state's band edges weren't searched for again with spin–orbit coupling, so its gap with that may be too wide."]}, "run_times": {"this_property": ["HSE06 single point with band energies (64 atoms, 12 k-points, bands at 6 k-points): 5.2 min on 32 vCPUs (AMD EPYC).", "r²SCAN+rVV10 single point with independent-particle optics (64 atoms, 24 k-points, 12-point k-mesh for the optics, 362 bands, k·p interpolation between the k-points): 53 s on 16 vCPUs (AMD EPYC).", "r²SCAN+rVV10 single point with independent-particle optics (64 atoms, 24 k-points, 1 k-point for the optics, 142 empty bands): 56 s on 16 vCPUs (AMD EPYC).", "Together these used 3.3 vCPU-hours."]}}